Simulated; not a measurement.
{"series": "Ir adatoms on TiN(111), with different endings", "what_changes": "the surface's ending", "about": "These values are gathered from the members' own records, and the series may have further members that aren't given here. A pair of members is compared in the methods that have both. The methods disagree on it if two put it in opposite orders, each by more than any stated margin, and it's otherwise too close to tell if one is within that margin. Signs are counted likewise. A percentage is null where the mean size is within the margin. Agreement between methods doesn't show that they're right.", "quantities": [{"quantity": "adsorption energy, in eV", "methods_and_checks": ["Plane-wave PAW in the DFT code. Sites and paths were searched on a learned potential that was corrected to each member's first method, and were converged in every semilocal one, while any hybrid's values are single points. An adsorption energy is from the clean slab and the free atom, and is negative where the atom binds. Against 26 measured adsorption energies of metal atoms, nearly all on metals, r²SCAN+rVV10's median error is 26% (0.53 eV; always guessing the measured median gives 15%), and it binds too strongly in 21. That misses our mark of 10%."], "members": [{"member": "TiN(111), with a full layer of F in the places of the next N", "note": "Its own record lists a doubt, and the adatom is only metastable on the surface. A rearranged structure has an adsorption energy of -4.81 eV in r²SCAN+rVV10.", "r²SCAN+rVV10": -2.86, "rev-vdW-DF2": -2.923, "RPBE": -1.748}, {"member": "TiN(111), with a full layer of NH in the places of the next N", "note": "Its own record lists a doubt, and the adatom is only metastable on the surface. A rearranged structure has an adsorption energy of -5.80 eV in r²SCAN+rVV10. Its lowest site has opened a bond of the surface's caps.", "r²SCAN+rVV10": -3.987, "rev-vdW-DF2": -4.409, "RPBE": -3.178}, {"member": "TiN(111), with a full layer of O in the places of the next N", "note": "Its own record lists a doubt, and the adatom is only metastable on the surface. A rearranged structure has an adsorption energy of -2.93 eV in r²SCAN+rVV10.", "r²SCAN+rVV10": -2.82, "rev-vdW-DF2": -3.134, "RPBE": -1.954}, {"member": "TiN(111), with a full layer of O in the places of the next N, and H on one O in three", "note": "Its own record lists a doubt, and the adatom is only metastable on the surface. A rearranged structure has an adsorption energy of -6.15 eV in r²SCAN+rVV10. Its lowest site has opened a bond of the surface's caps.", "r²SCAN+rVV10": -3.52, "rev-vdW-DF2": -3.722, "RPBE": -2.54}, {"member": "bare TiN(111), ending in Ti", "note": "Its own record lists a doubt.", "rev-vdW-DF2": -8.297, "r²SCAN+rVV10": -7.864, "RPBE": -7.228}], "agreement": {"margin": 0.02, "all methods": {"on_each_member's_sign": {"agree": 5, "disagree": 0}, "on_each_pair's_order": {"agree": 9, "disagree": 1}}, "rev-vdW-DF2 against r²SCAN+rVV10": {"on_each_member's_sign": {"agree": 5, "disagree": 0}, "on_each_pair's_order": {"agree": 9, "disagree": 1}, "mean_difference": -0.287, "mean_absolute_difference_as_percent_of_the_mean_size": 6.8, "mean_absolute_difference_in_changes_between_members_as_percent_of_their_mean_size": 8.6}, "RPBE against r²SCAN+rVV10": {"on_each_member's_sign": {"agree": 5, "disagree": 0}, "on_each_pair's_order": {"agree": 9, "disagree": 1}, "mean_difference": 0.881, "mean_absolute_difference_as_percent_of_the_mean_size": 20.9, "mean_absolute_difference_in_changes_between_members_as_percent_of_their_mean_size": 10.0}}}]}